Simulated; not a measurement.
{"formula": "Rb2NpF8", "space_group": "I4/mmm", "property": "refractive index and optical absorption", "method": {"name": "r²SCAN by independent particles, moved to HSE06's gap, without excitons, local fields, phonons or spin–orbit coupling", "program": "dft", "known_error": "We have no test on magnets, and in our tests on 54 other crystals with direct gaps over 1.2 eV, it missed the refractive index measured below the gap by 3% on average."}, "notes": ["Spin–orbit coupling, which is left out, splits a partly filled f shell, and may change the gap and this spectrum markedly.", "The onsets share the error of HSE06's gap. We have no test on such magnets, and in our tests on four magnetic dioxides of actinides HSE06 missed the measured gap by 0.3 eV on average.", "Coordinates of k are in the reciprocal axes of the conventional cell.", "The remaining notes are on the crystal's structure and ground state.", "A partly filled 5f shell has several states in r²SCAN, and a calculation can end in one that is up to 0.1 eV per atom above the lowest, with another gap and another ranking of the magnetic orders.", "The ground state's moments on neptunium are the spins alone, without the orbital moments that spin–orbit coupling brings. The real moments on neptunium, and their order, may be quite different, or they may vanish.", "r²SCAN puts the filled 5f levels of neptunium too high and the empty ones too low, so the real gap may be much wider than r²SCAN's, as it was by 1.5 to 2 eV in our tests of three dioxides.", "With spin–orbit coupling a gap in r²SCAN is usually too narrow, so it needn't be nearer the real one than the gap without.", "r²SCAN can choose the wrong magnetic order, or give one to a crystal that really has none."], "caution": "Some of these results are doubtful; see the notes after them.", "structure": {"cell": {"a": 6.645, "c": 10.937}, "sites": [["Rb", "4d", 0, 0.5, 0.25], ["Np", "2a", 0, 0, 0], ["F", "16m", 0.1839, 0.1839, 0.1116]], "relaxed_in": "r²SCAN", "starting_structure": "a calculated one, made by putting other elements into a structure from the Materials Project or the Crystallography Open Database and relaxing it with the learned potential PET-OMat"}, "values": {"refractive_index_at_long_wavelengths": 1.49, "electronic_permittivity": 2.22, "refractive_index_at_589_nm": 1.51, "refractive_index_at_589_nm_by_polarisation": {"across c": 1.5, "along c": 1.53}, "birefringence_at_long_wavelengths": 0.018, "birefringence_at_589_nm": 0.022, "abbe_number": 31, "onset_of_direct_absorption_at_1_per_μm_eV": 4.9, "onset_above_band_gap_eV": 1.64, "onset_of_direct_absorption_at_10_per_μm_eV": 4.96, "direct_absorption_at_589_nm_per_μm": 0, "efficiency_of_an_ideal_solar_cell_0.5_μm_thick_by_direct_absorption_percent": 0.1}, "ground_state": {"method": "r²SCAN", "program": "dft", "energy_above_hull_meV_per_atom": 0, "magnetic_order": "ferromagnetic", "kind_of_order_is_decided_in_this_method": false}, "notes_on_the_results": {"notes": ["Every transition is moved up by 2.37 eV, which makes the least direct gap 3.27 eV, as in HSE06. That is also its band gap, to within 0.02 eV.", "The transition across r²SCAN's least direct gap, at the zone-boundary point k = (0, 0, 1), is forbidden or nearly so: its Kane energy 2|p|²/m is under 0.01 eV. No transition at that point up to 3.0 eV higher has a mean Kane energy of 1 eV.", "Direct absorption that is under 1 per μm, but can still matter in a thick piece, begins at the least direct gap of 3.27 eV.", "Some polarisation reaches 1 per μm at 4.81 eV, and at 4.95 eV all of them do, a spread of 0.15 eV. By axis, it is first reached at 4.95 eV across c and 4.81 eV along c. In between, the strongest absorption falls back to 0.48 per μm, at 4.87 eV.", "Up to 10 eV, the mean ε₂, smoothed by 0.1 eV, has 7 peaks, of which the lowest in energy and the most prominent are 0.85 at 5.1 eV, 3.0 at 6.4 eV, 2.4 at 7.9 eV and 2.8 at 9.5 eV.", "The shift exceeds the gap that it corrects, so the strength of the absorption near the edge is uncertain. Where that absorption is strong, the index is uncertain too, even at long wavelengths. In a magnet one shift for all transitions is crude, and those within an ion's own shell, which colour many such crystals, are missing. With Np, spin–orbit coupling could lower the edge by anything from almost nothing to about 1.2 eV, and no value from this spectrum is corrected for that. If p, d or f levels of Np form a band edge, spin–orbit coupling mixes them, which can brighten a weak or forbidden transition, though not one that parity forbids, and can shrink the spread between polarisations. r²SCAN misplaces the f levels of Np, so the transitions from or to them are unreliable.", "The remaining notes are on the crystal's structure and ground state.", "The magnetic order is undecided, since the lowest states are too close to rank with confidence."]}, "run_times": {"this_property": ["HSE06 single point with band energies, 2 runs (11 atoms, 32 k-points, bands at 2 k-points, spin-polarised): 53 to 61 s each on 16 vCPUs (Intel Xeon).", "PBEsol+U single point, 2 runs (11 atoms, 16 k-points, spin-polarised): 8 s each on 4 vCPUs (Intel Xeon).", "PBEsol+U search for the lowest filling of the orbitals (11 atoms, 16 k-points, spin-polarised, light settings): 52 s on 4 vCPUs (Intel Xeon).", "r²SCAN single point with independent-particle optics, 2 runs (11 atoms, 200 k-points, spin-polarised): 53 s (1 k-point for the optics, 29 empty bands) and 6.8 min (58 empty bands, k·p interpolation between the k-points) on 4 vCPUs (Intel Xeon).", "Together these used 66 vCPU-minutes."]}}